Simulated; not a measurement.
{"formula": "WNi2Ir2", "space_group": "C2/m", "property": "magnetic ordering temperature, exchange couplings and magnons", "method": {"name": "r²SCAN linear response, with a classical Monte Carlo", "program": "The DFT code and UppASD 6.0.2"}, "notes": ["The spins are turned slightly, with all the electrons free to relax, and the energy is mapped on E = −Σ J e·e over pairs of unit vectors, so a positive J favours parallel spins.", "The Curie–Weiss temperature is much rougher than an ordering temperature, and can have the wrong sign where couplings compete.", "A coupling's neighbours are the number of such pairs that an atom of its first site has, on average.", "The values leave out spin–orbit coupling."], "caution": "Some of these results are doubtful; see the notes after them.", "structure": {"cell": {"a": 8.346, "b": 3.714, "c": 5.875, "beta": 134.08}, "sites": [["W", "2a", 0, 0, 0], ["Ni", "4i", 0.2022, 0, 0.8109], ["Ir", "4i", 0.4031, 0, 0.6012]], "relaxed_in": "r²SCAN", "starting_structure": "a calculated one from the Alexandria database"}, "values": {"curie_temperature_K": 73, "mean_field_temperature_K": 86, "curie_weiss_temperature_K": 86, "model_keeps_the_order": true, "magnon_bandwidth_meV": 193, "mean_spins_with_what_they_induce_μB": {"Ni": 0.4}, "chief_couplings": [{"pair": "Ni–Ni", "distance_Å": 2.56, "neighbours": 2, "J_meV": 4.7}, {"pair": "Ni–Ni", "distance_Å": 2.75, "neighbours": 1, "J_meV": 2.38}, {"pair": "Ni–Ni", "distance_Å": 3.71, "neighbours": 2, "J_meV": 0.05}, {"pair": "Ni–Ni", "distance_Å": 3.78, "neighbours": 1, "J_meV": 0.91}, {"pair": "Ni–Ni", "distance_Å": 4.62, "neighbours": 2, "J_meV": 0.61}, {"pair": "Ni–Ni", "distance_Å": 4.62, "neighbours": 2, "J_meV": 0.33}, {"pair": "Ni–Ni", "distance_Å": 4.62, "neighbours": 4, "J_meV": -0.04}, {"pair": "Ni–Ni", "distance_Å": 5.3, "neighbours": 2, "J_meV": 0.54}, {"pair": "Ni–Ni", "distance_Å": 6.96, "neighbours": 4, "J_meV": 0.3}, {"pair": "Ni–Ni", "distance_Å": 6.96, "neighbours": 4, "J_meV": -0.09}, {"pair": "Ni–Ni", "distance_Å": 10.61, "neighbours": 2, "J_meV": 0.8}]}, "ground_state": {"method": "r²SCAN", "program": "dft", "energy_above_hull_meV_per_atom": 105, "magnetic_order": "ferromagnetic", "kind_of_order_is_decided_in_this_method": false}, "notes_on_the_results": {"notes": ["In this calculation it is a metal. The moment on Ir (0.12 μB) counts as induced, and not as a spin. Induced moments are by Hirshfeld's partitioning.", "All of one atom's couplings add up to: Ni +22.2 meV. The model fades them out between 12 and 24 Å, and each sum is of the faded ones, though the chief couplings are given whole. Couplings that aren't listed change these sums markedly.", "In the model this order is stable against every small turn, so no spiral, canting or other order lies lower.", "Moments this small change their size as they turn, which the model leaves out, so the temperatures may be wrong by a factor of two or more.", "The magnons are from linear spin-wave theory without anisotropy, and the stiffness D of ħω = Dq² is 610 meV Å², the geometric mean of three principal values that run from 310 to 930. That is an exchange stiffness A of 3.0 pJ/m. But the long waves depend too much on distant couplings for that to be given as a value. The higher magnons would be broadened by the electrons' spin flips. The model holds these small moments at a fixed size, so its magnons may be far off.", "The response is on a k-mesh of 1,617 points, with a smearing of 0.1 eV.", "A metal's distant couplings converge slowly. In our test on 142 metals of up to 16 atoms, by the force theorem, a k-mesh 1.5 times as fine, with the couplings faded out by 36 Å, changed the mean-field temperature by a median 1%. It changed those stiffnesses and magnon speeds that we would give as values by a median 3%, and one in ten by over 14%, and it reversed the order's stability against small turns in 9 of the metals.", "The remaining notes are on the crystal's structure and ground state.", "The magnetic order is undecided, since the lowest states are too close to rank with confidence. DFT often gives a metal weak moments that the real one lacks, so this one's may not be real.", "Spin–orbit coupling takes the ground state's largest spin moment from 0.29 to 0.20 μB."]}, "run_times": {"this_property": ["r²SCAN single point (5 atoms, 245 k-points, spin-polarised, light settings): 13 s on 4 vCPUs (Intel Xeon).", "r²SCAN single point with exchange couplings (5 atoms, 1,617 k-points, spin-polarised): 8.0 min on 8 vCPUs (Intel Xeon).", "UppASD, classical Heisenberg Monte Carlo temperature scan with the model's ground state and spin waves (2 spins and 1,755 couplings per cell, supercells of some thousands of spins): 6.5 min on 4 vCPUs (AMD EPYC).", "Together these used 91 vCPU-minutes."]}}